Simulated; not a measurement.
{"material": "Pmmn RuB₂(001) on I4₁md NbAs(001)", "family": "joints between two conductors", "design": {"substrate": "NbAs", "film": "RuB2", "fit": 1}, "method": "One abrupt interface between two stoichiometric slabs in vacuum, at 0 K, with the film strained to the substrate. Indices are on the axes of each space group's standard setting. Each crystal was relaxed beforehand in r²SCAN+rVV10 in VASP. The learned potential PET-MAD ranked its faces and endings, and with D3 chose the arrangement, and but for magnetic metals and some other magnets set the film's thinning and inner displacements and each slab's far face, which DFT holds as they are. On earlier builds of our DFT code (PAW, 480 eV, dipole correction), r²SCAN+rVV10 first relaxed up to 6 Å on each side of the interface, and the same atoms of each slab alone, for up to three pairs of endings. The reported pair is the one that then had the highest work of separation less the cost of its two cuts, which is the potential's less what the bare slabs gain in DFT. The (001) of NbAs is cut with its metal outermost. Wherever its bare slab's outer plane isn't yet wholly of As, the method starts that slab again with its outer bilayer slid and turned over, so that each Nb lies over an atom of As in the next bilayer, and each As over one of Nb. The film is then joined to the substrate again. PET-MAD, with D3, tries 48 placings of the two relaxed slabs as rigid bodies, and r²SCAN+rVV10 relaxes the best. That cell ends 0.33 J/m² above the first, so the first is reported. In the reported joined cell, NbAs's outer plane is still wholly of Nb. The other bare slab is the search's own, and may not be its lowest.", "check_against_measurements": {"summary": "The works were compared with published values for 30 pairs. The 6 pairs of solid elements, whose values rest on estimated surface energies, were 0.27 J/m² off (root mean square), but the 24 of a metal on a carbide, nitride or boride, mostly measured as liquid drops and then raised by 28% (the median by which the solid metals' calculated surface energies exceed their liquids' measured surface tensions), were 1.3 J/m² too high on average, and their differences hardly beat predicting none (1.15 against 1.26 J/m²). The work functions of 41 faces, nearly all of elements, were 0.31 eV off, and 0.11 eV too low on average. Works between other compounds, and the distance, are unchecked. About a fifth of the library was added after this comparison: most of its magnets, ordered alloys and semimetals, every crystal of over 24 atoms, and those with Pr, Nd or a noble gas.", "properties": {"work of separation": {"bar": "missed, with an error in a change of 1.18 J/m², against a bar of 0.45 and 1.44 for predicting no change", "least_change_taken_as_resolved": "1.45 J/m²"}, "contact potential": {"bar": "missed, with an error in a change of 0.41 eV, against a bar of 0.30 and 0.82 for predicting no change", "least_change_taken_as_resolved": "0.45 eV"}}}, "warnings": ["Nothing tests how far the two crystals would react in time, or whether this interface could be grown. Other faces, endings or oxygen contents can give very different values."], "caution": "Some of these results are doubtful; see the notes after them.", "substrate": {"formula": "NbAs", "space_group": "I4_1md", "lattice_lengths_A": [3.454, 3.454, 11.718], "face": "(001)", "cells_in_the_ending": 1, "outer_planes_before_relaxing": "Nb, As at 1.0 Å, Nb at 2.9 Å", "on_the_relaxed_bare_face": "each element's outermost atom lies at a depth of 0.0 Å for As and 1.0 Å for Nb", "bare_work_function_eV": 4.46}, "film": {"formula": "RuB2", "space_group": "Pmmn", "lattice_lengths_A": [2.861, 4.645, 4.038], "face": "(001)", "cells_in_the_ending": 1, "outer_planes_before_relaxing": "Ru, B₂ at 0.8 Å, B₂ at 2.0 Å, Ru at 2.8 Å", "on_the_relaxed_bare_face": "each element's outermost atom lies at a depth of 0.0 Å for Ru and 0.7 Å for B", "note": "The lattice lengths are the unstrained crystal's, and the bare levels the strained film's.", "bare_work_function_eV": 3.72}, "fit": "6 cells of RuB₂(001) on 7 of NbAs(001), with [210] along [2-10], in 83.5 Å² and 164 atoms; the film is strained by +4.8% and −0.1% in the plane and −0.7% along its normal", "values": {"work_of_separation_J_per_m2": 2.52, "shortest_distance_across_A": 2.29, "contact_potential_eV": -0.74}, "standard_errors": {}, "definitions": {"work_of_separation_J_per_m2": "The energy to part the interface into two relaxed slabs, with the film still strained.", "shortest_distance_across_A": "The shortest distance between an atom of the substrate and one of the film.", "contact_potential_eV": "The film's work function less the substrate's, on the bare faces that join."}, "search": ["the learned potential PET-MAD, with D3's dispersion, relaxed 32 placings, and has a work of separation of 4.51 J/m² for this one, against its own bare slabs", "NbAs ends, before relaxing and in one cell of its face, in Nb, As at 1.0 Å, Nb at 2.9 Å", "RuB₂ ends, before relaxing and in one cell of its face, in Ru, B₂ at 0.8 Å, B₂ at 2.0 Å, Ru at 2.8 Å"], "other_endings": [], "bonding": "shortest distance across 2.29 Å (B–Nb, the film's atom first); contacts within 1.17 times their covalent radii and 0.7 Å of both atoms' shortest: B–Nb 13.2 per nm² at 2.29–2.64 Å, Ru–Nb 13.2 per nm² at 2.36–3.01 Å, Ru–As 4.8 per nm² at 2.51–2.88 Å", "structure": {"cell_A": [[3.454, 6.907, 0.0], [-10.361, 3.454, 0.0], [0.0, 0.0, 35.84]], "symbols": "As Nb As Nb As Nb As Nb As Nb As Nb As Nb As Nb As Nb As Nb As Nb As Nb As Nb As Nb As Nb As Nb As Nb As Nb As Nb As Nb As Nb As Nb As Nb As Nb As Nb As Nb As Nb As Nb Ru B B B B Ru Ru B B B B Ru Ru B B B B Ru Ru B B B B Ru Ru B B B B Ru Ru B B B B Ru Ru B B B B Ru Ru B B B B Ru Ru B B B B Ru Ru B B B B Ru Ru B B B B Ru Ru B B B B Ru Ru B B B B Ru Ru B B B B Ru Ru B B B B Ru Ru B B B B Ru Ru B B B B Ru Ru B B B B Ru", "substrate_atoms": 56, "positions_from_the_learned_potential_A": [[-5.18, 5.17, 6.85], [-6.91, 3.45, 7.77], [-6.91, 5.17, 9.77], [-5.18, 3.45, 10.75], [-6.93, 3.49, 12.72], [-5.16, 5.24, 13.66], [-5.0, 7.19, 15.78], [-3.42, 5.16, 16.19], [-5.18, 8.63, 6.85], [-6.91, 6.9, 7.77], [-6.91, 8.63, 9.77], [-5.18, 6.9, 10.75], [-6.9, 6.92, 12.74], [-5.19, 8.7, 13.76], [-8.72, 3.59, 15.87], [-2.45, 8.79, 17.37], [-1.73, 5.17, 6.85], [-3.45, 3.45, 7.77], [-3.45, 5.17, 9.77], [-1.73, 3.45, 10.75], [-3.46, 3.46, 12.67], [-1.72, 5.17, 13.57], [-1.72, 6.88, 15.54], [-0.09, 5.04, 16.43], [-1.73, 8.63, 6.85], [-3.45, 6.9, 7.77], [-3.45, 8.63, 9.77], [-1.73, 6.9, 10.75], [-3.48, 6.97, 12.7], [-5.17, 1.74, 13.59], [-5.27, 3.52, 15.52], [-3.41, 1.7, 16.09], [-8.64, 5.17, 6.85], [-6.91, 10.35, 7.77], [0.0, 1.72, 9.77], [-8.63, 3.45, 10.75], [-6.9, 10.33, 12.72], [-8.63, 5.15, 13.79], [-8.56, 6.8, 15.79], [-6.47, 5.43, 17.01], [1.72, 5.17, 6.85], [0.0, 3.45, 7.77], [0.0, 5.17, 9.77], [-8.63, 6.9, 10.75], [0.03, 3.39, 12.7], [1.71, 5.11, 13.71], [1.74, 6.76, 15.63], [-6.96, 8.67, 16.94], [-1.73, 1.72, 6.85], [0.0, 6.9, 7.77], [-3.45, 1.72, 9.77], [1.73, 6.9, 10.75], [0.01, 6.86, 12.68], [-1.74, 1.67, 13.58], [-1.69, 3.4, 15.48], [-0.45, 1.65, 16.98], [-0.65, 1.32, 28.99], [1.62, 6.43, 28.34], [-9.26, 3.68, 28.34], [-1.59, 1.07, 27.19], [0.28, 1.57, 27.19], [0.78, 6.21, 26.31], [-0.66, 1.32, 25.14], [1.69, 6.45, 24.29], [-9.33, 3.68, 24.29], [-1.56, 1.09, 23.19], [0.25, 1.56, 23.19], [0.79, 6.23, 22.34], [-0.6, 1.36, 21.16], [1.75, 6.53, 20.29], [-9.36, 3.64, 20.27], [-1.45, 1.2, 19.15], [0.3, 1.59, 19.17], [0.87, 6.38, 18.38], [-5.83, 3.04, 28.99], [-3.56, 8.16, 28.34], [-4.08, 1.95, 28.34], [-6.77, 2.79, 27.19], [-4.9, 3.3, 27.19], [-4.4, 7.93, 26.31], [-5.84, 3.05, 25.14], [-3.49, 8.17, 24.29], [-4.15, 1.95, 24.29], [-6.74, 2.82, 23.19], [-4.93, 3.28, 23.19], [-4.41, 7.93, 22.34], [-5.87, 3.0, 21.19], [-3.54, 8.1, 20.26], [-4.16, 1.94, 20.35], [-6.77, 2.76, 19.26], [-5.0, 3.21, 19.18], [-4.59, 7.73, 18.37], [-1.23, 4.2, 28.99], [-2.4, 2.41, 28.34], [0.52, 3.1, 28.34], [-2.17, 3.94, 27.19], [-0.29, 4.45, 27.19], [-3.24, 2.18, 26.31], [-1.23, 4.2, 25.14], [-2.34, 2.42, 24.29], [0.45, 3.11, 24.29], [-2.14, 3.97, 23.19], [-0.32, 4.43, 23.19], [-3.24, 2.19, 22.36], [-1.16, 4.25, 21.14], [-2.24, 2.48, 20.34], [0.48, 3.15, 20.25], [-2.05, 4.01, 19.13], [-0.34, 4.5, 19.05], [-3.22, 2.25, 18.5], [-6.41, 5.92, 28.99], [-7.59, 4.13, 28.34], [-4.66, 4.83, 28.34], [-7.35, 5.67, 27.19], [-5.48, 6.17, 27.19], [-8.42, 3.9, 26.31], [-6.41, 5.93, 25.14], [-7.52, 4.14, 24.29], [-4.73, 4.83, 24.29], [-7.32, 5.7, 23.19], [-5.5, 6.16, 23.19], [-8.43, 3.91, 22.35], [-6.46, 5.88, 21.18], [-7.55, 4.1, 20.28], [-4.8, 4.76, 20.37], [-7.35, 5.61, 19.17], [-5.62, 6.01, 19.17], [-8.44, 3.79, 18.37], [-1.81, 7.07, 28.99], [-2.98, 5.28, 28.34], [-0.05, 5.98, 28.34], [-2.74, 6.82, 27.19], [-0.87, 7.32, 27.19], [-3.82, 5.06, 26.31], [-1.81, 7.08, 25.14], [-2.91, 5.3, 24.29], [-0.12, 5.98, 24.29], [-2.71, 6.85, 23.19], [-0.9, 7.31, 23.19], [-3.83, 5.06, 22.35], [-1.8, 7.08, 21.14], [-2.85, 5.32, 20.31], [-0.11, 6.05, 20.21], [-2.69, 6.85, 19.11], [-0.98, 7.39, 19.07], [-3.87, 5.0, 18.53], [-6.99, 8.8, 28.99], [-8.16, 7.01, 28.34], [-5.23, 7.71, 28.34], [2.44, 5.1, 27.19], [-6.05, 9.05, 27.19], [1.36, 3.33, 26.31], [-6.99, 8.81, 25.14], [-8.09, 7.02, 24.29], [-5.3, 7.71, 24.29], [2.47, 5.12, 23.19], [-6.08, 9.04, 23.19], [1.36, 3.34, 22.34], [-7.0, 8.8, 21.16], [-8.07, 7.05, 20.27], [-5.38, 7.63, 20.3], [2.49, 5.16, 19.15], [-6.14, 8.98, 19.15], [1.42, 3.39, 18.38]], "relaxed_positions_A": [[-5.18, 5.17, 6.85], [-6.91, 3.45, 7.77], [-6.91, 5.17, 9.77], [-5.18, 3.45, 10.75], [-6.93, 3.5, 12.72], [-5.16, 5.26, 13.7], [-4.91, 7.25, 15.89], [-3.4, 5.06, 16.26], [-5.18, 8.63, 6.85], [-6.91, 6.9, 7.77], [-6.91, 8.63, 9.77], [-5.18, 6.9, 10.75], [-6.88, 6.94, 12.77], [-5.17, 8.71, 13.8], [-8.81, 3.67, 15.93], [-2.45, 8.71, 17.37], [-1.73, 5.17, 6.85], [-3.45, 3.45, 7.77], [-3.45, 5.17, 9.77], [-1.73, 3.45, 10.75], [-3.47, 3.45, 12.67], [-1.72, 5.15, 13.58], [-1.74, 6.81, 15.54], [-0.14, 5.04, 16.51], [-1.73, 8.63, 6.85], [-3.45, 6.9, 7.77], [-3.45, 8.63, 9.77], [-1.73, 6.9, 10.75], [-3.48, 6.95, 12.71], [-5.18, 1.74, 13.62], [-5.36, 3.55, 15.57], [-3.51, 1.72, 16.08], [-8.64, 5.17, 6.85], [-6.91, 10.35, 7.77], [0.0, 1.72, 9.77], [-8.63, 3.45, 10.75], [-6.89, 10.33, 12.74], [-8.61, 5.17, 13.82], [-8.55, 6.84, 15.86], [-6.49, 5.49, 17.08], [1.72, 5.17, 6.85], [0.0, 3.45, 7.77], [0.0, 5.17, 9.77], [-8.63, 6.9, 10.75], [0.03, 3.39, 12.7], [1.7, 5.1, 13.73], [1.66, 6.75, 15.67], [-6.99, 8.7, 17.01], [-1.73, 1.72, 6.85], [0.0, 6.9, 7.77], [-3.45, 1.72, 9.77], [1.73, 6.9, 10.75], [0.0, 6.87, 12.68], [-1.75, 1.65, 13.6], [-1.67, 3.37, 15.5], [-0.54, 1.61, 17.09], [-0.71, 1.34, 29.05], [1.57, 6.45, 28.4], [-9.31, 3.7, 28.4], [-1.64, 1.09, 27.25], [0.23, 1.59, 27.25], [0.73, 6.23, 26.37], [-0.71, 1.34, 25.2], [1.64, 6.47, 24.35], [-9.38, 3.7, 24.35], [-1.61, 1.11, 23.25], [0.2, 1.57, 23.25], [0.74, 6.25, 22.39], [-0.67, 1.39, 21.23], [1.69, 6.54, 20.35], [-9.42, 3.66, 20.35], [-1.52, 1.24, 19.22], [0.21, 1.62, 19.25], [0.85, 6.42, 18.42], [-5.89, 3.06, 29.05], [-3.61, 8.18, 28.4], [-4.13, 1.97, 28.4], [-6.82, 2.81, 27.25], [-4.95, 3.31, 27.25], [-4.45, 7.95, 26.37], [-5.89, 3.07, 25.2], [-3.54, 8.19, 24.35], [-4.2, 1.97, 24.35], [-6.79, 2.84, 23.25], [-4.98, 3.3, 23.25], [-4.46, 7.95, 22.41], [-5.92, 3.04, 21.23], [-3.59, 8.13, 20.35], [-4.2, 1.97, 20.4], [-6.81, 2.77, 19.27], [-5.08, 3.2, 19.21], [-4.64, 7.78, 18.45], [-1.28, 4.22, 29.05], [-2.46, 2.42, 28.4], [0.47, 3.12, 28.4], [-2.22, 3.96, 27.25], [-0.35, 4.47, 27.25], [-3.3, 2.2, 26.37], [-1.28, 4.22, 25.2], [-2.39, 2.44, 24.35], [0.4, 3.12, 24.35], [-2.19, 3.99, 23.25], [-0.38, 4.45, 23.25], [-3.29, 2.22, 22.41], [-1.21, 4.27, 21.19], [-2.31, 2.52, 20.37], [0.42, 3.17, 20.31], [-2.09, 4.05, 19.18], [-0.39, 4.51, 19.08], [-3.28, 2.28, 18.52], [-6.46, 5.94, 29.05], [-7.64, 4.15, 28.4], [-4.71, 4.85, 28.4], [-7.4, 5.69, 27.25], [-5.53, 6.19, 27.25], [-8.48, 3.92, 26.37], [-6.46, 5.95, 25.2], [-7.57, 4.16, 24.35], [-4.78, 4.85, 24.35], [-7.37, 5.71, 23.25], [-5.56, 6.18, 23.25], [-8.48, 3.91, 22.41], [-6.51, 5.91, 21.24], [-7.6, 4.11, 20.34], [-4.83, 4.78, 20.41], [-7.35, 5.61, 19.24], [-5.67, 6.04, 19.24], [-8.53, 3.9, 18.42], [-1.86, 7.09, 29.05], [-3.03, 5.3, 28.4], [-0.1, 6.0, 28.4], [-2.79, 6.84, 27.25], [-0.92, 7.34, 27.25], [-3.87, 5.07, 26.37], [-1.86, 7.1, 25.2], [-2.96, 5.31, 24.35], [-0.18, 6.0, 24.35], [-2.77, 6.87, 23.25], [-0.95, 7.33, 23.25], [-3.88, 5.08, 22.42], [-1.84, 7.1, 21.2], [-2.89, 5.34, 20.37], [-0.16, 6.05, 20.25], [-2.72, 6.91, 19.18], [-1.03, 7.41, 19.12], [-3.91, 5.07, 18.57], [-7.04, 8.82, 29.05], [-8.21, 7.03, 28.4], [-5.29, 7.73, 28.4], [2.39, 5.11, 27.25], [-6.1, 9.07, 27.25], [1.31, 3.35, 26.37], [-7.04, 8.83, 25.2], [-8.14, 7.04, 24.35], [-5.36, 7.73, 24.35], [2.41, 5.14, 23.25], [-6.13, 9.06, 23.25], [1.32, 3.35, 22.4], [-7.05, 8.84, 21.23], [-8.12, 7.07, 20.34], [-5.44, 7.66, 20.39], [2.45, 5.17, 19.21], [-6.21, 9.02, 19.22], [1.4, 3.3, 18.41]], "largest_force_eV_per_A": 0.043}, "notes_on_the_results": {"warnings": ["The joined cell has rearranged, moving an atom of Nb in NbAs by 1.3 Å, and another search could end elsewhere.", "Alone, the slab of NbAs has rearranged, moving an atom of Nb by 2.1 Å. Its bare levels are that slab's, and the work is measured against it.", "The new slab is one more start, and not a search of the face's reconstructions, and the second joined cell is one more placing. A lower joined cell would have a higher work, and could have another line-up and dipole. The comparison with measurements had each search's own bare slabs and joined cell, so it doesn't test a work that is found this way."]}, "run_times": ["structure search with the learned potential PET-MAD and D3 (164 atoms): 331 s on 16 vCPUs (AMD EPYC).", "r²SCAN+rVV10 relaxation of a slab in our DFT code, 3 runs (56 to 164 atoms): 46 to 402 s each on 16 vCPUs (AMD EPYC).", "r²SCAN+rVV10 single point of a slab in our DFT code, 3 runs (56 to 164 atoms): 61 to 320 s each on 16 vCPUs (Intel Xeon).", "r²SCAN+rVV10 single point of a slab in our DFT code, 2 runs (164 atoms): 190 to 336 s each on 16 vCPUs (AMD EPYC, Intel Xeon).", "r²SCAN+rVV10 single point of a slab in our DFT code, 3 runs (56 to 108 atoms): 60 to 239 s each on 8 vCPUs (AMD EPYC, Intel Xeon).", "r²SCAN+rVV10 relaxation of a slab in our DFT code (56 atoms): 74 s on 8 vCPUs (AMD EPYC).", "search of a film's placings with the learned potential PET-MAD and D3 (164 atoms): 65 s on 16 vCPUs (Intel Xeon).", "r²SCAN+rVV10 relaxation of a slab in our DFT code (164 atoms): 278 s on 16 vCPUs (AMD EPYC)."]}